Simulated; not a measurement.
{"formula": "LaIrPtP2", "space_group": "P4/nmm", "property": "orbital make-up of the electronic states", "method": {"name": "r²SCAN, with Löwdin's projections of the states", "program": "our DFT code", "known_error": "In our tests on 61 crystals, our DFT code and VASP agreed within 0.05 eV on a centre and 1 point on a share nine times in ten, but another choice of orbitals often changes a share by 10 to 60% of itself, and typically moves a centre by 0.1 eV, or by 0.3 for an early metal's d and 0.7 for a metal's p."}, "notes": ["Our DFT code projects the states on free atoms' orbitals, made orthogonal by Löwdin's method, and our own script averages over energy, so counts and shares are approximate.", "A shell's centre is the mean energy of the middle 80% of its filled states, over all its element's atoms, and its marks are the means around their 10% and 90% points. Its count includes its share of the bonds, so a formally empty shell has one too.", "Energies are from the Fermi level, and states are counted down to −12 eV, or −17 for La 5d and P 3p. A shell may have gaps between its marks, so its centre is a mean and needn't be a level. Weight in a distant band can pull a mark far out, and the centre too.", "Densities of states are of both spins, and are converged to about 5%, except beside narrow peaks and in dips. Those at the Fermi level are averaged over about 0.1 eV, so beside a steep edge they take in its tail.", "The rest of the states lies in shells that aren't named, such as most elements' outer s, or in no orbital, as between the atoms. Most metals' empty p shells aren't projected on, so their neighbours' counts and shares take in part of that weight.", "The d shell of La is wide enough to take in part of the neighbours' states, so its weight in the filled states and at the Fermi level can be too high.", "The f shell of La is empty in the free atom, so its count is mixed in from other states, and its weight in the filled states and at the Fermi level depends much on the projection.", "These states are calculated without spin–orbit coupling, which would split Ir 5d and Pt 5d."], "structure": {"origin_choice": 2, "cell": {"a": 4.296, "c": 9.504}, "sites": [["La", "2c", 0.25, 0.25, 0.2563], ["Ir", "2c", 0.25, 0.25, 0.6074], ["Pt", "2a", 0.75, 0.25, 0], ["P", "2b", 0.75, 0.25, 0.5], ["P", "2c", 0.25, 0.25, 0.8588]], "relaxed_in": "r²SCAN", "starting_structure": "a calculated one from the Open Quantum Materials Database"}, "values": {"filled_shells": {"La 5d": {"electrons_per_atom": 2.3, "centre_eV": -3.28, "lower_mark_eV": null, "upper_mark_eV": -0.5}, "La 4f": {"electrons_per_atom": 0.2, "centre_eV": -2.22, "lower_mark_eV": -6.0, "upper_mark_eV": -0.3}, "Ir 5d": {"electrons_per_atom": 7.9, "centre_eV": -3.69, "lower_mark_eV": -6.4, "upper_mark_eV": -1.4}, "Pt 5d": {"electrons_per_atom": 8.9, "centre_eV": -3.67, "lower_mark_eV": -6.0, "upper_mark_eV": -1.2}, "P 3p": {"electrons_per_atom": 3.5, "centre_eV": -4.77, "lower_mark_eV": -7.2, "upper_mark_eV": -1.0}}, "states_at_the_fermi_level_per_eV_per_atom": 0.36, "mean_states_per_eV_per_atom_in_ranges_from_the_fermi_level": {"−1.5 to 0 eV": 0.56, "−0.3 to 0 eV": 0.42, "0 to 0.3 eV": 0.35, "0 to 1.5 eV": 0.27}, "shares_at_the_fermi_level_percent": {"P 3p": 27, "Pt 5d": 23, "La 5d": 19, "Ir 5d": 13, "La 4f": 5, "the rest": 13}, "states_at_the_fermi_level_per_eV_per_atom_of_its_element": {"La 5d": 0.34, "La 4f": 0.088, "Ir 5d": 0.24, "Pt 5d": 0.41, "P 3p": 0.25}}, "ground_state": {"method": "r²SCAN", "program": "our DFT code", "energy_above_hull_meV_per_atom": 60, "magnetic_order": "none"}, "notes_on_the_results": {"notes": ["Part of La 5d lies far down, among the s bands, which pull its lower mark down to −9.8 eV, so that isn't given as a value.", "Within 1.5 eV of the Fermi level the density of states, per eV and atom and averaged over about 0.1 eV, is highest (0.69) at −1.20 eV. Within 1.5 eV of the Fermi level it is lowest (0.17) at +1.10 eV."]}, "run_times": {"this_property": ["Our DFT code, r²SCAN single point with density of states (10 atoms, 256 k-points, 1,575-point k-mesh for the density of states): 10 s on 16 vCPUs (AMD EPYC)."]}}